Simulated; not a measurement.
{"material": "Pm-3n Cr₃Si(100) on Fm-3m VN(100)", "family": "joints between two conductors", "design": {"substrate": "VN", "film": "Cr3Si", "fit": 1}, "method": "One abrupt interface between two stoichiometric slabs in vacuum, at 0 K, with the film strained to the substrate. Indices are on the axes of each space group's standard setting. Each crystal was relaxed beforehand in r²SCAN+rVV10 in VASP. The learned potential PET-MAD ranked its faces and endings, and with D3 chose the arrangement, and but for magnetic metals and some other magnets set the film's thinning and inner displacements and each slab's far face, which DFT holds as they are. r²SCAN+rVV10 in our DFT code (PAW, 480 eV, dipole correction) relaxed up to 6 Å on each side of the interface, and the same atoms of each slab alone, for up to three pairs of endings. The values are those of the pair with the highest work of separation less the cost of its two cuts, which is the potential's less what the bare slabs gain in DFT.", "check_against_measurements": {"summary": "The works were compared with published values for 30 pairs. The 6 pairs of solid elements, whose values rest on estimated surface energies, were 0.27 J/m² off (root mean square), but the 24 of a metal on a carbide, nitride or boride, mostly measured as liquid drops and then raised by 28% (the median by which the solid metals' calculated surface energies exceed their liquids' measured surface tensions), were 1.3 J/m² too high on average, and their differences hardly beat predicting none (1.15 against 1.26 J/m²). The work functions of 41 faces, nearly all of elements, were 0.31 eV off, and 0.11 eV too low on average. Works between other compounds, and the distance, are unchecked. About a fifth of the library was added after this comparison: most of its magnets, ordered alloys and semimetals, every crystal of over 24 atoms, and those with Pr, Nd or a noble gas.", "properties": {"work of separation": {"bar": "missed, with an error in a change of 1.18 J/m², against a bar of 0.45 and 1.44 for predicting no change", "least_change_taken_as_resolved": "1.45 J/m²"}, "contact potential": {"bar": "missed, with an error in a change of 0.41 eV, against a bar of 0.30 and 0.82 for predicting no change", "least_change_taken_as_resolved": "0.45 eV"}}}, "warnings": ["VN is taken to have no magnetic order, and so has no spin here, whether or not r²SCAN would give it a moment.", "Nothing tests how far the two crystals would react in time, or whether this interface could be grown. Other faces, endings or oxygen contents can give very different values."], "substrate": {"formula": "VN", "space_group": "Fm-3m", "lattice_lengths_A": [4.099, 4.099, 4.099], "face": "(100)", "cells_in_the_ending": 1, "outer_planes_before_relaxing": "VN, VN at 2.0 Å", "on_the_relaxed_bare_face": "each element's outermost atom lies at a depth of 0.0 Å for N and 0.3 Å for V", "bare_work_function_eV": 3.73}, "film": {"formula": "Cr3Si", "space_group": "Pm-3n", "lattice_lengths_A": [4.466, 4.466, 4.466], "face": "(100)", "cells_in_the_ending": 1, "outer_planes_before_relaxing": "Cr, Cr₂Si at 1.1 Å, Cr at 2.2 Å", "on_the_relaxed_bare_face": "each element's outermost atom lies at a depth of 0.0 Å for Cr and 0.8 Å for Si", "note": "The lattice lengths are the unstrained crystal's, and the bare levels the strained film's.", "bare_work_function_eV": 4.13}, "fit": "2 cells of Cr₃Si(100) on 5 of VN(100), with [01-1] along [01-3], in 42.0 Å² and 108 atoms; the film is strained by +2.6% and +2.6% in the plane and −1.2% along its normal", "values": {"work_of_separation_J_per_m2": 2.88, "shortest_distance_across_A": 1.94, "contact_potential_eV": 0.39}, "standard_errors": {}, "definitions": {"work_of_separation_J_per_m2": "The energy to part the interface into two relaxed slabs, with the film still strained.", "shortest_distance_across_A": "The shortest distance between an atom of the substrate and one of the film.", "contact_potential_eV": "The film's work function less the substrate's, on the bare faces that join."}, "search": ["the learned potential PET-MAD, with D3's dispersion, relaxed 32 placings of 2 pairs of endings, and has a work of separation of 3.11 J/m² for this one", "VN ends, before relaxing and in one cell of its face, in VN, VN at 2.0 Å", "Cr₃Si ends, before relaxing and in one cell of its face, in Cr, Cr₂Si at 1.1 Å, Cr at 2.2 Å"], "other_endings": ["in the same DFT with Cr₃Si ending in Cr₂Si, Cr at 1.1 Å, Cr₂Si at 2.2 Å, which ranks 0.56 J/m² behind: contact potential +0.80 eV and work of separation 2.41 J/m², with a bare work function of 4.53 eV for Cr₃Si and Cr–N nearest across (its joined cell's furthest atom, of N, moved 0.88 Å)"], "bonding": "shortest distance across 1.94 Å (Cr–N, the film's atom first); contacts within 1.17 times their covalent radii and 0.7 Å of both atoms' shortest: Cr–N 14.3 per nm² at 1.94–2.25 Å, Cr–V 16.7 per nm² at 2.32–2.96 Å, Si–V 7.1 per nm² at 2.71–3.05 Å", "structure": {"cell_A": [[2.899, 5.797, 0.0], [-5.797, 2.899, 0.0], [0.0, 0.0, 38.4]], "symbols": "V N V N V N V N V N V N V N V N V N V N V N V N V N V N V N V N V N V N V N V N V N V N V N V N V N V N V N V N V N V N Cr Cr Si Cr Cr Cr Si Cr Cr Cr Si Cr Cr Cr Si Cr Cr Cr Si Cr Cr Cr Si Cr Cr Cr Si Cr Cr Cr Si Cr Cr Cr Si Cr Cr Cr Si Cr Cr Cr Si Cr Cr Cr Si Cr", "substrate_atoms": 60, "positions_from_the_learned_potential_A": [[-1.45, 4.35, 7.44], [-2.89, 5.8, 7.2], [-2.9, 2.9, 9.25], [-1.45, 4.35, 9.36], [-1.45, 4.35, 11.39], [-2.9, 2.9, 11.39], [-2.76, 2.83, 13.34], [-1.4, 4.3, 13.41], [-1.45, 4.48, 15.3], [-2.85, 2.88, 15.46], [-2.54, 3.12, 17.43], [-1.34, 4.45, 18.1], [-1.45, 7.25, 7.44], [-5.79, 2.9, 7.2], [-2.9, 5.79, 9.25], [-1.45, 7.24, 9.36], [-1.45, 7.25, 11.39], [-2.9, 5.8, 11.39], [-2.77, 5.85, 13.46], [-1.45, 7.35, 13.4], [-1.49, 7.11, 15.38], [-2.89, 5.73, 15.52], [-2.9, 5.9, 18.09], [-1.56, 7.25, 17.41], [-4.35, 4.35, 7.44], [0.0, 2.9, 7.2], [-2.9, 8.69, 9.25], [-4.34, 4.35, 9.36], [-4.35, 4.35, 11.39], [0.0, 0.0, 11.39], [0.03, 0.18, 13.34], [-4.23, 4.35, 13.43], [-4.33, 4.3, 15.52], [-2.89, 8.66, 15.42], [2.71, 5.73, 17.4], [-4.22, 4.17, 17.57], [1.45, 4.35, 7.44], [0.0, 5.8, 7.2], [0.0, 2.9, 9.25], [1.45, 4.35, 9.36], [1.45, 4.35, 11.39], [-0.0, 2.9, 11.39], [0.03, 2.75, 13.33], [1.46, 4.34, 13.4], [1.57, 4.23, 15.42], [0.01, 2.89, 15.41], [0.23, 2.62, 17.36], [1.4, 4.29, 17.42], [-1.45, 1.45, 7.44], [-2.89, 2.9, 7.2], [0.0, 5.79, 9.25], [-1.45, 1.45, 9.36], [-1.45, 1.45, 11.39], [-0.0, 5.8, 11.39], [-0.11, 5.83, 13.46], [-1.47, 1.39, 13.51], [-1.43, 1.44, 15.63], [0.02, 5.77, 15.56], [0.04, 6.13, 17.6], [-1.33, 1.55, 17.77], [-1.53, 5.79, 30.99], [0.88, 6.59, 30.98], [-3.22, 7.64, 31.2], [-3.95, 2.57, 30.21], [-2.86, 6.57, 28.96], [-2.13, 4.36, 28.96], [-0.32, 6.19, 28.94], [-3.94, 2.57, 27.93], [-1.42, 5.82, 26.77], [0.78, 6.56, 26.77], [-3.22, 7.64, 26.77], [-3.94, 2.57, 25.68], [-2.85, 6.55, 24.58], [-2.13, 4.39, 24.58], [-0.32, 6.19, 24.58], [-3.93, 2.57, 23.5], [-1.42, 5.81, 22.41], [0.78, 6.56, 22.39], [-3.22, 7.65, 22.42], [-3.95, 2.6, 21.25], [-2.87, 6.52, 20.31], [-2.08, 4.37, 20.06], [-0.36, 6.25, 20.25], [-4.16, 2.53, 19.02], [-0.08, 1.44, 30.99], [-3.46, 5.14, 30.98], [-1.77, 3.29, 31.2], [0.4, 4.02, 30.21], [-1.42, 2.22, 28.96], [2.22, 5.81, 28.96], [-4.67, 4.74, 28.94], [0.4, 4.02, 27.93], [0.03, 1.48, 26.77], [-3.57, 5.11, 26.77], [-1.77, 3.29, 26.77], [0.4, 4.02, 25.68], [-1.4, 2.2, 24.58], [2.21, 5.84, 24.58], [-4.67, 4.74, 24.58], [0.39, 4.01, 23.51], [0.04, 1.48, 22.37], [-3.58, 5.09, 22.39], [-1.77, 3.27, 22.31], [0.4, 4.02, 21.28], [-1.37, 2.11, 19.89], [2.23, 5.84, 20.28], [-4.65, 4.8, 20.16], [0.45, 4.2, 19.11]], "relaxed_positions_A": [[-1.45, 4.35, 7.44], [-2.89, 5.8, 7.2], [-2.9, 2.9, 9.25], [-1.45, 4.35, 9.36], [-1.45, 4.35, 11.39], [-2.9, 2.9, 11.39], [-2.92, 2.79, 13.41], [-1.45, 4.29, 13.38], [-1.47, 4.51, 15.27], [-2.88, 2.91, 15.51], [-2.57, 3.22, 17.45], [-1.4, 4.5, 18.19], [-1.45, 7.25, 7.44], [-5.79, 2.9, 7.2], [-2.9, 5.79, 9.25], [-1.45, 7.24, 9.36], [-1.45, 7.25, 11.39], [-2.9, 5.8, 11.39], [-2.78, 5.87, 13.46], [-1.53, 7.36, 13.42], [-1.49, 7.2, 15.45], [-2.92, 5.74, 15.51], [-2.97, 5.91, 18.1], [-1.66, 7.22, 17.45], [-4.35, 4.35, 7.44], [0.0, 2.9, 7.2], [-2.9, 8.69, 9.25], [-4.34, 4.35, 9.36], [-4.35, 4.35, 11.39], [0.0, 0.0, 11.39], [-0.02, 0.26, 13.34], [-4.24, 4.38, 13.44], [-4.43, 4.27, 15.52], [-2.95, 8.66, 15.4], [2.68, 5.78, 17.4], [-4.27, 4.2, 17.58], [1.45, 4.35, 7.44], [0.0, 5.8, 7.2], [0.0, 2.9, 9.25], [1.45, 4.35, 9.36], [1.45, 4.35, 11.39], [0.0, 2.9, 11.39], [0.02, 2.75, 13.35], [1.43, 4.35, 13.42], [1.56, 4.22, 15.44], [-0.05, 2.94, 15.43], [0.2, 2.66, 17.36], [1.32, 4.38, 17.48], [-1.45, 1.45, 7.44], [-2.89, 2.9, 7.2], [0.0, 5.79, 9.25], [-1.45, 1.45, 9.36], [-1.45, 1.45, 11.39], [0.0, 5.8, 11.39], [-0.14, 5.87, 13.37], [-1.53, 1.43, 13.5], [-1.47, 1.43, 15.64], [-0.03, 5.81, 15.55], [0.02, 6.14, 17.61], [-1.4, 1.61, 17.74], [-1.58, 5.78, 31.04], [0.83, 6.59, 31.03], [-3.28, 7.64, 31.26], [-4.0, 2.56, 30.26], [-2.92, 6.57, 29.01], [-2.18, 4.36, 29.01], [-0.38, 6.19, 28.99], [-4.0, 2.56, 27.98], [-1.48, 5.82, 26.82], [0.73, 6.55, 26.82], [-3.27, 7.64, 26.82], [-4.0, 2.56, 25.73], [-2.91, 6.54, 24.63], [-2.19, 4.38, 24.63], [-0.37, 6.19, 24.63], [-3.97, 2.57, 23.53], [-1.48, 5.81, 22.46], [0.73, 6.55, 22.43], [-3.26, 7.64, 22.47], [-4.02, 2.61, 21.27], [-2.93, 6.54, 20.33], [-2.15, 4.35, 20.1], [-0.41, 6.24, 20.29], [-4.15, 2.48, 19.03], [-0.14, 1.43, 31.04], [-3.52, 5.14, 31.03], [-1.83, 3.29, 31.26], [0.35, 4.01, 30.26], [-1.47, 2.22, 29.01], [2.17, 5.81, 29.01], [-4.72, 4.74, 28.99], [0.35, 4.01, 27.98], [-0.03, 1.47, 26.82], [-3.62, 5.1, 26.82], [-1.82, 3.29, 26.82], [0.35, 4.01, 25.73], [-1.46, 2.19, 24.63], [2.16, 5.83, 24.63], [-4.72, 4.74, 24.63], [0.33, 4.0, 23.55], [-0.01, 1.48, 22.41], [-3.63, 5.1, 22.43], [-1.83, 3.26, 22.34], [0.35, 4.03, 21.33], [-1.43, 2.07, 19.81], [2.2, 5.84, 20.31], [-4.71, 4.8, 20.18], [0.34, 4.18, 19.15]], "largest_force_eV_per_A": 0.061}, "run_times": ["structure search with the learned potential PET-MAD and D3 (108 atoms): 273 s on 16 vCPUs (Intel Xeon).", "r²SCAN+rVV10 relaxation of a slab in our DFT code, 5 runs (48 to 108 atoms): 154 to 1,128 s each on 16 vCPUs (AMD EPYC, Intel Xeon).", "r²SCAN+rVV10 single point of a slab in our DFT code, 5 runs (48 to 108 atoms): 56 to 227 s each on 16 vCPUs (AMD EPYC, Intel Xeon)."]}